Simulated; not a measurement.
{"formula": "LiInSe2", "space_group": "R-3m", "property": "relaxed structure and formation energy", "method": {"name": "r²SCAN", "program": "dft", "known_error": "On compounds other than oxides and halides in our tests, it missed measured formation enthalpies by 0.06 eV per atom and volumes by 1.6% on average. Its competing phases and elements may have used any of our builds. Put on one zero, their energies agreed within 0.13 meV per atom in nine of ten, but about one magnetic run in fifty ended in another state."}, "notes": ["A learned potential took the relaxation's first steps, and DFT finished it. No distortion of lower symmetry was looked for, except any that an order of spins or orbitals brings, so the crystal may be unstable against one.", "The hull is built from a list of measured and predicted phases of these elements, in the same method. Most of those were relaxed by a learned potential and then loosely by DFT, which in a few left the potential's cell as it was.", "The formation energy is relative to bcc Li, tetragonal In and trigonal Se.", "A real form can lie above another if it is made at high pressure or temperature. DFT can also misrank two forms, as r²SCAN puts rutile above anatase, and hcp Co above bcc.", "The gap in r²SCAN is typically 20 to 30% too narrow, by our tests."], "values": {"formation_energy_eV_per_atom": -0.986, "energy_above_hull_meV_per_atom": 65, "cohesive_energy_eV_per_atom": 3.24, "band_gap_eV": 1.28, "gap_is_direct": false, "least_direct_gap_eV": 1.52, "density_g_per_cm3": 5.35, "volume_Å3_per_atom": 21.71, "magnetic_order": "none", "dimensions_of_bonding": 3, "is_polar": false, "nearest_neighbours_Å": {"In–Se": 2.76, "Li–Se": 2.82}, "neighbours": {"Li": "6 Se at 2.82 Å [LiSe₆ octahedron]", "In": "6 Se at 2.76 Å [InSe₆ octahedron]", "Se": "3 In at 2.76 Å and 3 Li at 2.82 Å"}, "shortest_distances_of_other_pairs_Å": {"Li–Li": 3.93, "In–In": 3.93, "Li–In": 3.96}, "lowest_mixture_of_other_formulas": [{"formula": "LiIn5Se8", "space_group": "F-43m", "share_of_atoms": 0.583, "formation_energy_eV_per_atom": -0.786, "structure_is_from": "Alexandria"}, {"formula": "Li5InSe4", "space_group": "Pmmn", "share_of_atoms": 0.417, "formation_energy_eV_per_atom": -1.249, "structure_is_from": "Alexandria"}], "energy_above_that_mixture_meV_per_atom": -7}, "measured": ["Measured on LiInSe2 (Pna21): band gap 2.85 eV.", "Measured on LiInSe2 (Pna21): band gap 2.83 eV (298 K).", "Measured on LiInSe2 (Pna21): band gap 2.83 eV (300 K, UV-vis-NIR transmission).", "Measured on LiInSe2 (orthorhombic, Pna21): band gap 2.86 eV (direct).", "Measured on LiInSe2 (Pna21): band gap 2.86 eV.", "Measured on LiInSe2 (orthorhombic, Pna21): density 4.47 g/cm³."], "structure": {"cell": {"a": 3.927, "c": 19.51}, "sites": [["Li", "3a", 0, 0, 0], ["In", "3b", 0, 0, 0.5], ["Se", "6c", 0, 0, 0.2477]], "relaxed_in": "r²SCAN", "before_relaxation": {"source": "a calculated one from the Materials Project", "space_group": "R-3m", "cell": {"a": 3.959, "c": 19.605}, "sites": [["Li", "3a", 0, 0, 0], ["In", "3b", 0, 0, 0.5], ["Se", "6c", 0, 0, 0.2485]]}}, "notes_on_the_results": {"notes": ["Through its 6 Se, Li shares edges with 6 Li and 6 In, and corners with 6 In. Through its 6 Se, In shares edges with 6 Li and 6 In, and corners with 6 Li.", "The crystal lies 65 meV per atom above another structure of this formula, one from the Materials Project in space group I-42d. That structure has a formation energy of −1.051 eV per atom and 26.3 Å³ per atom, and is listed with 8 atoms in its primitive cell. On its own mesh of k-points, that structure's gap is 2.1 eV in r²SCAN. The Materials Project or the COD lists a sample in that space group.", "The relaxed crystal is itself among the listed phases, one from the Materials Project, and the Materials Project or the COD lists a sample in its space group.", "No moments survive from a start with parallel spins.", "The band gap is indirect, from a point near k = (0, 0.14, 1.25) to the zone-boundary point k = (0, 0.5, 1). The least direct gap lies at the zone-boundary point k = (0, 0.5, 1). Here k is in the reciprocal axes of the conventional cell."]}, "run_times": {"relaxation_and_ground_state": ["r²SCAN single point, 2 runs (4 atoms): 5 s (108 k-points, spin-polarised) and 8 s (500 k-points) on 4 vCPUs (Intel Xeon).", "r²SCAN relaxation (4 atoms, 108 k-points, 5 steps): 29 s on 4 vCPUs (Intel Xeon).", "r²SCAN single point with band energies, 2 runs (4 atoms, 108 k-points): 6 s (bands at 17 k-points) and 9 s (bands at 89 k-points) on 4 vCPUs (Intel Xeon).", "Together these used 3.8 vCPU-minutes."]}}